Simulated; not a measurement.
{"formula": "K3Ge(OH)S3·H2O", "space_group": "P-1", "property": "point defect", "of": {"defect": "H vacancy", "site": ["H", "2i", 0.3556, 0.0796, 0.3751]}, "method": {"name": "DD-RSH-CAM supercell at one k-point, with the atoms held where r²SCAN left them after a search in PBEsol, and corrected for its size", "program": "VASP 6.6.1, with our DFT code for the band gap and the permittivities, and pydefect 0.10.1 for the correction"}, "notes": ["The remaining notes are on the crystal's structure and ground state.", "The gap in r²SCAN is typically 20 to 30% too narrow, by our tests."], "caution": "Some of these results are doubtful; see the notes after them.", "structure": {"cell": {"a": 6.683, "b": 7.471, "c": 10.013, "alpha": 87.54, "beta": 82.14, "gamma": 69.63}, "sites": [["K", "2i", 0.1111, 0.3785, 0.2272], ["K", "2i", 0.2524, 0.7367, 0.4432], ["K", "2i", 0.2597, 0.8573, 0.0594], ["Ge", "2i", 0.3062, 0.1111, 0.7253], ["O", "2i", 0.3997, 0.0032, 0.2915], ["O", "2i", 0.4577, 0.5071, 0.2101], ["H", "2i", 0.3556, 0.0796, 0.3751], ["H", "2i", 0.4365, 0.4328, 0.8279], ["H", "2i", 0.4462, 0.6199, 0.7652], ["S", "2i", 0.1645, 0.8863, 0.7432], ["S", "2i", 0.2293, 0.2967, 0.5506], ["S", "2i", 0.2292, 0.271, 0.9148]], "relaxed_in": "r²SCAN", "starting_structure": "a calculated one from the Materials Project"}, "values": {"stable_charges": null, "transition_levels": null}, "ground_state": {"method": "r²SCAN", "program": "our DFT code", "energy_above_hull_meV_per_atom": 0, "magnetic_order": "none"}, "notes_on_the_results": {"notes": ["Charges from +1 to −1 were calculated, in a supercell of 72 atoms whose images lie 11.6 Å apart. There, at one mean-value k-point, away from Γ, VASP relaxed seven defect structures with PBEsol, and then, with r²SCAN, the best at each charge that the defect held. A relaxation stops, often at its first step in the second functional, once it is predicted to gain under 4 meV more in the first or 8 meV in the second, and that gain is counted. One that runs out of steps may have up to 50 meV left. The size correction (after Kumagai and Oba) uses a static permittivity of 6.3 to 11.6 by axis. Of three sites it is on the one that is lowest at a charge of −1, by 0.03 and 0.16 eV in PBEsol. Its other charges were started only there, and on another site its levels may differ.", "VASP then ran DD-RSH-CAM on three of the defect's structures and on the perfect cell, with the atoms held. Those are the states that were stable in r²SCAN or might become so, and the hybrid hasn't tested any other charge. The valence-band top is the perfect cell's highest level, moved by r²SCAN's step from its k-point to the true top, and the gap of 5.9 eV is DD-RSH-CAM's by our DFT code. DD-RSH-CAM's share of exact exchange falls from 100% at short range to 33% at long range, which is the inverse of the crystal's electronic permittivity, and is half way between at 0.4 Å.", "Its levels in DD-RSH-CAM aren't settled, since not every run finished soundly.", "Counting from the valence-band top, the study from r²SCAN's energies, in HSE06's gap of 4.3 eV, has (+1/0) at 0.05 eV; (0/−1) at 0.97 eV. That puts (+1/0) 4.23 eV and (0/−1) 3.31 eV below HSE06's conduction-band bottom. Not all of that study's levels are settled.", "These further numbers aren't settled. By DD-RSH-CAM's own states, at 0 and −1, (0/−1) lies 1.85 eV above the valence-band top."], "on_the_method": {"known_error": "This sort of defect wasn't checked systematically, but donors' levels deeper than 0.1 eV were 0.4 eV from measured ones on average, and anion vacancies' 0.2 eV."}}, "run_times": {"this_property": ["Our DFT code, r²SCAN DFPT permittivity and Born charges with their ground state (24 atoms, 24 k-points, further k-points of its own for the field's response): 20 s on 16 vCPUs (AMD EPYC).", "Our DFT code, RPA@r²SCAN dielectric matrix at one q-point with its ground state (24 atoms, 2 k-points, 1,937 empty bands, 150 eV screening cutoff): 88 s on 16 vCPUs (Intel Xeon).", "Our DFT code, DD-RSH-CAM single point (24 atoms, 12 k-points): 2.0 min on 16 vCPUs (Intel Xeon).", "Our DFT code, r²SCAN single point (24 atoms, 24 k-points): 13 s on 4 vCPUs (Intel Xeon).", "Our DFT code, HSE06 single point (24 atoms, 12 k-points): 52 s on 16 vCPUs (AMD EPYC).", "Our DFT code, r²SCAN single point with band energies (24 atoms, 48 k-points, bands at 4 k-points): 10 s on 16 vCPUs (Intel Xeon).", "Our DFT code, r²SCAN DFPT Γ-point phonons, permittivity and Born charges with their ground state (24 atoms, 24 k-points, further k-points of its own for the field's response): 80 s on 16 vCPUs (Intel Xeon).", "pydefect, finite-size charge corrections, 7 runs: 2 to 3 s each on 4 vCPUs, summing to 18 s.", "Its runs, timed or not, include those on the perfect crystal, and the semilocal search for the defect's structures."]}}